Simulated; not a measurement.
{"formula": "NaAcMo2O8", "space_group": "I-4", "property": "electric field gradients and quadrupole couplings", "method": {"name": "r²SCAN", "program": "dft", "known_error": "In our tests on 74 crystals, 83 quadrupole couplings of various elements lay typically 10% from the measured ones, and within 25% four times in five, though small ones can be far off."}, "notes": ["The gradients are for atoms at rest. Vzz is the tensor's principal value of largest size. A coupling is the size of eQVzz/h, for the isotope's tabulated quadrupole moment Q (Stone, IAEA, INDC(NDS)-0833, 2021). A site's number counts its element's sites in the structure's order.", "We haven't compared a gradient at Ac with measurement, so the known error doesn't cover it.", "The values leave out spin–orbit coupling.", "The remaining notes are on the crystal's structure and ground state.", "In a wide-gap oxide of Ti, V, Nb, Ta, Mo or W, the gap in r²SCAN is typically 0 to 15% below the measured edge of absorption, by our tests."], "values": {"sites": {"Na": {"Vzz_1e21_V_per_m2": -0.33, "asymmetry": 0.0, "Vzz_axis": "along c", "isotope": "23Na", "quadrupole_coupling_size_MHz": 0.819, "highest_NQR_line_MHz": 0.409}, "Ac": {"Vzz_1e21_V_per_m2": -17.2, "asymmetry": 0.0}, "Mo1": {"Vzz_1e21_V_per_m2": 2.85, "asymmetry": 0.0, "isotope": "95Mo", "quadrupole_coupling_size_MHz": 1.52, "highest_NQR_line_MHz": 0.455}, "Mo2": {"Vzz_1e21_V_per_m2": 6.52, "asymmetry": 0.0, "isotope": "95Mo", "quadrupole_coupling_size_MHz": 3.47, "highest_NQR_line_MHz": 1.04}, "O1": {"Vzz_1e21_V_per_m2": 2.52, "asymmetry": 0.41, "isotope": "17O", "quadrupole_coupling_size_MHz": 1.56, "highest_NQR_line_MHz": 0.453}, "O2": {"Vzz_1e21_V_per_m2": 2.45, "asymmetry": 0.27, "isotope": "17O", "quadrupole_coupling_size_MHz": 1.52, "highest_NQR_line_MHz": 0.449}}}, "structure": {"cell": {"a": 5.433, "c": 11.851}, "sites": [["Na", "2a", 0, 0, 0], ["Ac", "2c", 0, 0.5, 0.25], ["Mo", "2b", 0, 0, 0.5], ["Mo", "2d", 0, 0.5, 0.75], ["O", "8g", 0.1398, 0.2308, 0.416], ["O", "8g", 0.1369, 0.738, 0.8312]], "relaxed_in": "r²SCAN", "starting_structure": "a calculated one from the Alexandria database"}, "ground_state": {"method": "r²SCAN", "program": "dft", "energy_above_hull_meV_per_atom": 0, "magnetic_order": "none"}, "run_times": {"this_property": ["r²SCAN single point with electric field gradients (12 atoms, 200 k-points): 31 s on 4 vCPUs (Intel Xeon)."]}}